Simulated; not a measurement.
{"property": "adsorption energy", "adsorbate": "HfCl4", "adsorbate_name": "hafnium tetrachloride", "adsorbate_formula": "Cl4Hf", "surface": "bare amorphous HfO₂", "series": ["Adsorption of the compounds MCl4 on bare amorphous HfO₂, changing the central atom M", "Adsorption of HfCl4 on bare HfO₂, changing its form and face", "Adsorption of HfCl4 on amorphous HfO₂, changing how the surface is ended"], "definition": "The energy of the slab with one adsorbate, less those of the relaxed clean slab and the free adsorbate, so that a negative one means binding. It has no zero-point, thermal or spin–orbit term.", "method": "Plane-wave PAW DFT, with a dipole correction and Gaussian smearing of 0.01 eV, extrapolated to none. r²SCAN+rVV10 relaxed the slabs at a cutoff of 570 eV with the Γ point. rev-vdW-DF2, RPBE-D3, HSE06-D3 and ωB97M-V are self-consistent single points on those structures, at 510 eV (570 for ωB97M-V). D3 is the dftd3 library's, with zero damping for RPBE and Becke–Johnson damping for HSE06. The free adsorbate is in a box, at Γ. The DFT code's cutoffs are the middle of a smooth edge, and its single points have its search for lower electronic states. The slab's runs have no spin, and that with the adsorbate was tested for a magnetic state.", "slab": "The slab was cut from a glass that the learned potential PET-MAD-S 1.6 quenched from the melt, and that r²SCAN+rVV10 relaxed to zero stress. Its lower part is held, and carries three split water molecules. That potential placed the water, and annealed the slab, and r²SCAN+rVV10 then chose among several forms. Its cell has 59 O, 28 Hf and 6 H, and one adsorbate on one side, which is 0.84 per nm².", "search": "The learned potential PET-MAD with D3 and another learned potential proposed poses from 208 starts and 48 further moves. DFT took a few steps in 12 trials, and went on to relax 4. The search was for the whole molecule, and didn't look for its reactions, whose products may lie much lower. Starts were put in contact, so a barrier may lie between the gas and a structure here.", "known_errors": "Against 25 measured energies of small molecules on bare MgO, TiO₂ and ZnO, r²SCAN+rVV10 passed our check. It missed them by 0.12 eV on average (20% of their mean), always binding too strongly, and changes between like cases by 0.08 eV (23%). The other methods' errors in the energies were 9% in rev-vdW-DF2, 17% in RPBE-D3, 24% in HSE06-D3 and 19% in ωB97M-V. None of those adsorbates had Cl or Hf, so this case counts as unchecked. In 76 adsorptions of molecules on silicon and, less often, its oxide and nitride, mostly weak ones, the mean differences from our values corrected to CCSD(T) were 8% (0.05 eV) for r²SCAN+rVV10, 10% for rev-vdW-DF2, 12% for ωB97M-V, 15% for RPBE-D3 and 17% for HSE06-D3. In 70 random cases, two searches that were at least as thorough as this one differed by over 0.05 eV in five (by up to 1.2 eV, or about 50%), and in a sixth only one of them found a minimum with the molecule whole. So a lower structure is missed in a few per cent or more. In 25 cases, 1.3 to 2 times the area moved the energy by 0.02 eV on average (1%), and 0.19 at most. In 27 cases on nine crystalline faces, a slab half as thick again moved it by 0.01 eV on average (1%) and 0.08 at most, but on rutile TiO₂(110) the thickness moved it by up to 0.3 eV (12%). ", "notes": ["This is one patch of 1.2 nm² of one glass, whose sites differ from each other and from other patches'."], "doubts": ["Some of these results are doubtful; see the notes after them."], "adsorption_energy_eV": {"r²SCAN+rVV10": -3.71, "rev-vdW-DF2": -3.18, "RPBE-D3": -2.88, "HSE06-D3": -3.98, "ωB97M-V": -3.96}, "agreement": "The 5 functionals agree on the sign. They span 1.10 eV, or 30% of r²SCAN+rVV10's value.", "lower_product_from_another_start": {"about": "So in r²SCAN+rVV10 the whole adsorbate is at best metastable. The barrier to this wasn't calculated and may be high, and other products may lie lower.", "binding": "It is split into Cl3Hf (bonded to the surface's Hf and O) and Cl (bonded to the surface's Hf). Within the adsorbate 1 Hf–Cl bond opened.", "energy_from_the_same_zero_eV": {"r²SCAN+rVV10": -3.98, "rev-vdW-DF2": -3.44, "RPBE-D3": -3.17, "HSE06-D3": -4.26, "ωB97M-V": -4.16}}, "in_r²SCAN+rVV10": {"geometry": {"about": "A bond here is a distance within 0.4 Å of the sum of two covalent radii, or 0.3 Å with H.", "binding": "Its Hf is bonded to 2 O of the surface; 2 of its Cl are each bonded to 1 Hf of the surface.", "bonds_to_the_surface": {"adsorbate Hf (which had bonds to 4 Cl) to surface O (which had bonds to 2 Hf)": {"ang": [2.04], "bond_index_ICOBI": [0.76]}, "adsorbate Cl (which had bonds to 1 Hf) to surface Hf (which had bonds to 5 O)": {"ang": [2.44], "bond_index_ICOBI": [0.74]}, "adsorbate Hf (which had bonds to 4 Cl) to surface O (which had bonds to 3 Hf)": {"ang": [2.16], "bond_index_ICOBI": [0.48]}, "adsorbate Cl (which had bonds to 1 Hf) to surface Hf (which had bonds to 7 O)": {"ang": [3.06], "bond_index_ICOBI": [0.21]}}, "height_of_its_lowest_Cl_over_the_outermost_O_ang": 0.64, "its_most_changed_bonds_free_and_adsorbed_ang": {"Hf–Cl": [[2.3, 2.807], [2.3, 2.497], [2.3, 2.408], [2.3, 2.332]]}, "largest_move_in_the_slab_but_for_H_ang": {"O": 0.4}, "shortest_distance_to_its_periodic_images_ang": 6.39}, "parts_of_the_energy_eV": {"straining_the_slab": 2.04, "straining_the_adsorbate": 2.92, "between_its_periodic_images_without_the_slab": 0.0, "joining_the_two_in_those_shapes": -8.67}, "rVV10's_term_within_the_whole_eV": -0.62, "bader_charges_e": {"net_on_the_adsorbate's_atoms": -0.1, "at_its_closest_bonds_before_and_after": {"surface O (which had bonds to 2 Hf)": [-1.26, -1.34], "surface Hf (which had bonds to 5 O)": [2.67, 2.67], "adsorbate Hf (which had bonds to 4 Cl)": [2.39, 2.56], "surface O (which had bonds to 3 Hf)": [-1.32, -1.38]}}, "dipole_of_the_free_adsorbate_debye": 0.01, "shift_of_the_vacuum_level_on_adsorption_eV": 1.06, "vibrations": {"about": "Harmonic and unscaled. The slab is fixed but for atoms bonded to the adsorbate (unless 6.5 or more times as heavy as their partner), so some modes are partly the slab's. The zero-point change is with all of it fixed. The adsorbed list has only modes with over 12% of their kinetic energy on the adsorbate, so it may lack the Hf–O stretching against the surface, in which mostly the slab's lighter atom moves. Modes against the surface are rough, and those under 100 cm⁻¹ aren't listed.", "free_per_cm": [398, 396, 396, 383, 103, 103, 103, 103, 103], "adsorbed_per_cm": [368, 314, 303, 290, 265, 172, 164, 159, 144, 136, 129, 121, 102], "change_of_zero_point_energy_on_adsorption_eV": 0.02}, "other_relaxed_structures": [{"binding": "Its Hf is bonded to 2 O of the surface; 3 of its Cl are each bonded to 1 Hf of the surface. Within the slab 1 Hf–O bond formed.", "closest_bonds": ["adsorbate Hf (which had bonds to 4 Cl) to surface O (which had bonds to 2 Hf), 1.97 Å", "adsorbate Hf (which had bonds to 4 Cl) to surface O (which had bonds to 2 Hf), 2.10 Å"], "energy_from_the_same_zero_eV": -3.51}], "structure": {"about": "In Å, from the slab's nearest atom, with z along the outward normal.", "cell_ang": [[11.045, 0.0, 0.0], [-0.301, 10.819, 0.0], [0.0, 0.0, 32.0]], "adsorbate": ["Hf -1.54 -0.76 1.10", "Cl -2.49 1.45 1.22", "Cl -3.82 -1.77 1.28", "Cl -0.29 -3.27 1.09", "Cl -0.69 -0.82 3.27"], "nearest_atoms_of_the_slab": ["O 0.00 0.00 0.00", "O -1.86 -1.76 -0.80", "Hf -0.84 -3.81 -1.23", "O -1.68 1.45 -1.72", "Hf -3.79 -2.01 -1.77", "O -4.34 -0.09 -1.29", "O -4.45 -3.83 -1.02", "O 0.52 -5.23 -1.38", "Hf -0.65 -0.43 -2.03", "O -1.99 -5.64 -0.84", "O 0.09 -2.45 -2.43", "Hf -1.37 3.47 -1.62", "O -6.08 -1.91 -1.69"]}}, "orbital_levels_from_the_vacuum_eV": {"about": "A thin slab's edges differ from a thick crystal's, and may be those of either face. An empty level within 1.2 eV of the vacuum is left out.", "r²SCAN+rVV10": {"clean_slab_over_the_whole_zone": {"highest_filled": -7.07, "lowest_empty": -2.8}, "free_adsorbate": {"highest_filled": -8.66, "lowest_empty": -2.77}, "with_the_adsorbate_on_the_mesh": {"highest_filled": -8.09, "lowest_empty": -3.76, "shares_of_those_on_the_adsorbate": [0.29, 0.0]}}, "HSE06": {"clean_slab_over_the_whole_zone": {"highest_filled": -7.76, "lowest_empty": -2.43}, "free_adsorbate": {"highest_filled": -9.29, "lowest_empty": -2.47}, "with_the_adsorbate_on_the_mesh": {"highest_filled": -8.76, "lowest_empty": -3.39, "shares_of_those_on_the_adsorbate": [0.69, 0.01]}}}, "notes_on_the_results": {"doubts": ["It counts as whole, but has 1 Hf–Cl bond stretched by over 18%, and so has gone part of the way to a reaction."]}, "runs_below": "They are those on the slab with its adsorbate, and any that ran out of memory. The references' had like inputs, and are left out with their warnings. The first steps were stopped after six on purpose, which the DFT code can call a failure.", "run_times": ["relaxations with a learned potential, and not DFT (98 atoms): 37 s on one shared H100.", "search for poses with the learned potential PET-MAD-S 1.6.0 and D3 (98 atoms): 1,205 s on 16 vCPUs (AMD EPYC).", "r²SCAN+rVV10 first steps from several poses in the DFT code, 4 runs (98 atoms): 191 to 529 s each on 8 vCPUs (AMD EPYC).", "r²SCAN+rVV10 relaxation, 2 runs (98 atoms): 87 to 160 s each on 8 vCPUs (AMD EPYC).", "r²SCAN+rVV10 forces at displaced structures, for vibrations, in the DFT code (98 atoms): 2,231 s on 8 vCPUs (AMD EPYC).", "r²SCAN+rVV10 single point, 4 runs (98 atoms): 250 to 354 s each on 8 vCPUs (AMD EPYC).", "rev-vdW-DF2 and RPBE single points, 2 runs (98 atoms): 70 to 72 s each on 8 vCPUs (AMD EPYC).", "HSE06 single point (98 atoms): 22 s on one H100.", "ωB97M-V single point, 2 runs (98 atoms): 33 s each on one H200.", "HSE06 single point (98 atoms): 20 s on one H200."]}